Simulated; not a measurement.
{"formula": "Sc12Co6Sb", "space_group": "Im-3", "property": "magnetocrystalline anisotropy and orbital moments", "method": {"name": "r²SCAN with spin–orbit coupling, by second variation with a local stand-in for r²SCAN's exchange–correlation kernel in the spins' response", "program": "dft", "known_error": "We haven't tested its orbital moments against measurements."}, "notes": ["Orbital moments are means over a site's atoms, within atomic spheres, in second variation, and positive where parallel to the atom's spin.", "The finest k-mesh has 125 points, with 197 empty bands and a smearing of 0.1 eV.", "The remaining notes are on the crystal's structure and ground state.", "r²SCAN puts the magnetic metals Cr, Fe and Co too low in energy beside many of their compounds, so one that has been made can seem unstable, most of all where that element is among its competing phases."], "caution": "The crystal's structure or ground state is in some doubt; see the notes after the results.", "structure": {"cell": {"a": 8.984}, "sites": [["Sc", "24g", 0, 0.1996, 0.2981], ["Co", "12e", 0.1189, 0, 0.5], ["Sb", "2a", 0, 0, 0]], "relaxed_in": "r²SCAN", "starting_structure": "a calculated one from the Alexandria database"}, "values": {"anisotropy_constant_MJ_per_m3": null, "orbital_moments_μB": {"spins along a": {"Sc": -0.002, "Co": 0.026}}}, "ground_state": {"method": "r²SCAN", "program": "dft", "energy_above_hull_meV_per_atom": 42, "magnetic_order": "ferrimagnetic", "kind_of_order_is_decided_in_this_method": false}, "notes_on_the_results": {"notes": ["Spin–orbit coupling is added to the collinear state by second variation. In r²SCAN the spin moments within atomic spheres are Sc −0.11, Co 0.67 μB.", "The crystal and its order are cubic, so to second order in the coupling no direction is favoured. The fourth-order constant that is left isn't calculated. In a metal it is usually some hundredths of a MJ/m³, but can be much more where an atom has a large orbital moment.", "The remaining notes are on the crystal's structure and ground state.", "The magnetic order is undecided, since the lowest states are too close to rank with confidence. DFT often gives a metal weak moments that the real one lacks, so this one's may not be real."]}, "run_times": {"this_property": ["r²SCAN single point with force-theorem magnetic anisotropy (19 atoms, 5×5×5 k-mesh, spin-polarised): 65 s on 16 vCPUs (Intel Xeon)."]}}